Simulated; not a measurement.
{"formula": "Rb3K3PuBr8", "space_group": "R-3m", "property": "Bader charges", "method": {"name": "r²SCAN+U (U = 1 eV on Pu), with Bader's analysis of the density", "program": "our DFT code", "known_error": "In our tests on over 100 crystals, our DFT code's and VASP's mean charges of an element differed by 0.01 e in the median, and by about 0.3 e at most, in perchlorates, where our DFT code's match a calculation with all the electrons."}, "notes": ["A Bader charge is not an oxidation state: in a salt it's usually smaller, and in an alloy it also counts how the atoms share the space.", "Our own script averages the atoms' charges, and gives any maximum of the density on a bond between two like atoms of a non-metal or metalloid to those atoms.", "The values leave out spin–orbit coupling.", "The remaining notes are on the crystal's structure and ground state.", "In our tests, r²SCAN+U put plutonium's dihalides, Pu₂Cl₅ and Pu₂Br₅ 40 to 110 meV per atom below mixtures of the metal and the trihalide. That is doubtful, since a study of the phase diagram of Pu and PuCl₃ found no lower chloride (Los Alamos report LADC-5728).", "The ground state's two gaps alone don't show whether spin–orbit coupling has inverted the bands.", "With spin–orbit coupling a gap in r²SCAN+U is usually too narrow, unless the bands are inverted, so it needn't be nearer the real one than the gap without.", "r²SCAN+U can choose the wrong magnetic order, or give one to a crystal that really has none."], "caution": "The crystal's structure or ground state is in some doubt; see the notes after the results.", "structure": {"cell": {"a": 9.469, "c": 23.741}, "sites": [["Rb", "9d", 0.5, 0, 0.5], ["K", "9e", 0.5, 0, 0], ["Pu", "3a", 0, 0, 0], ["Br", "6c", 0, 0, 0.2543], ["Br", "18h", 0.1534, 0.8466, 0.0725]], "relaxed_in": "r²SCAN+U (U = 1 eV on Pu)", "starting_structure": "a calculated one from the Alexandria database"}, "values": {"mean_charges_e": {"Rb": 0.85, "K": 0.85, "Pu": 1.5, "Br": -0.82}, "mean_basin_volumes_Å3": {"Rb": 29.7, "K": 22.8, "Pu": 25.5, "Br": 46.6}}, "ground_state": {"method": "r²SCAN+U", "program": "our DFT code", "energy_above_hull_meV_per_atom": 0, "magnetic_order": "ferromagnetic", "kind_of_order_is_decided_in_this_method": false}, "notes_on_the_results": {"notes": ["The basins leave out 9% of the cell, where the density is under 0.001 electrons per bohr³.", "The remaining notes are on the crystal's structure and ground state.", "The lowest calculated mixture of competing phases rests on the fitted energy of Pu, with which that metal's compounds can be off by 1 eV for each of its atoms. Alloys and other metal-rich compounds of Pu are left out in r²SCAN+U, and one of them might lower the mixture.", "The ground state's moments on plutonium are the spins alone, without the orbital moments that spin–orbit coupling brings. The real moments on plutonium, and their order, may be quite different, or they may vanish.", "The magnetic order is undecided, since the lowest states are too close to rank with confidence. The spins lie 9.5 Å or more apart and hardly couple, so they would be paramagnetic at all but the lowest temperatures.", "The gap depends on the order: in r²SCAN+U and on the same k-points, another state, with opposed spins and no net moment, has a gap that is 0.05 eV wider."]}, "run_times": {"this_property": ["Our DFT code, r²SCAN+U single point with Bader charges (15 atoms, 4×4×4 k-mesh, spin-polarised): 45 s on 16 vCPUs (Intel Xeon)."]}}